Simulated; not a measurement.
{"formula": "YPd2Ge2", "space_group": "I4/mmm", "property": "orbital make-up of the electronic states", "method": {"name": "r²SCAN, with Löwdin's projections of the states", "program": "our DFT code", "known_error": "In our tests on 61 crystals, our DFT code and VASP agreed within 0.05 eV on a centre and 1 point on a share nine times in ten, but another choice of orbitals often changes a share by 10 to 60% of itself, and typically moves a centre by 0.1 eV, or by 0.3 for an early metal's d and 0.7 for a metal's p."}, "notes": ["Our DFT code projects the states on free atoms' orbitals, made orthogonal by Löwdin's method, and our own script averages over energy, so counts and shares are approximate.", "A shell's centre is the mean energy of the middle 80% of its filled states, over all its element's atoms, and its marks are the means around their 10% and 90% points. Its count includes its share of the bonds, so a formally empty shell has one too.", "Energies are from the Fermi level, and states are counted down to −12 eV, or −17 for Y 4d, Ge 4s and Ge 4p. A shell may have gaps between its marks, so its centre is a mean and needn't be a level. Weight in a distant band can pull a mark far out, and the centre too.", "Densities of states are of both spins, and are converged to about 5%, except beside narrow peaks and in dips. Those at the Fermi level are averaged over about 0.1 eV, so beside a steep edge they take in its tail.", "The rest of the states lies in shells that aren't named, such as most elements' outer s, or in no orbital, as between the atoms. Most metals' empty p shells aren't projected on, so their neighbours' counts and shares take in part of that weight.", "The d shell of Y is wide enough to take in part of the neighbours' states, so its weight in the filled states and at the Fermi level can be too high."], "caution": "The crystal's structure or ground state is in some doubt; see the notes after the results.", "values": {"filled_shells": {"Y 4d": {"electrons_per_atom": 2.0, "centre_eV": -2.46, "lower_mark_eV": -7.8, "upper_mark_eV": -0.2}, "Pd 4d": {"electrons_per_atom": 9.3, "centre_eV": -3.59, "lower_mark_eV": -5.2, "upper_mark_eV": -1.7}, "Ge 4s": {"electrons_per_atom": 1.3, "centre_eV": -9.36, "lower_mark_eV": -11.0, "upper_mark_eV": -3.8}, "Ge 4p": {"electrons_per_atom": 3.0, "centre_eV": -3.56, "lower_mark_eV": -6.5, "upper_mark_eV": -0.6}}, "states_at_the_fermi_level_per_eV_per_atom": 0.47, "mean_states_per_eV_per_atom_in_ranges_from_the_fermi_level": {"−1.5 to 0 eV": 0.54, "−0.3 to 0 eV": 0.54, "0 to 0.3 eV": 0.39, "0 to 1.5 eV": 0.31}, "shares_at_the_fermi_level_percent": {"Y 4d": 30, "Ge 4p": 30, "Pd 4d": 30, "Ge 4s": 4, "the rest": 7}, "states_at_the_fermi_level_per_eV_per_atom_of_its_element": {"Y 4d": 0.7, "Pd 4d": 0.35, "Ge 4s": 0.046, "Ge 4p": 0.35}}, "structure": {"cell": {"a": 4.233, "c": 10.153}, "sites": [["Y", "2a", 0, 0, 0], ["Pd", "4d", 0, 0.5, 0.25], ["Ge", "4e", 0, 0, 0.3807]], "relaxed_in": "r²SCAN", "starting_structure": "a calculated one from the Open Quantum Materials Database"}, "ground_state": {"method": "r²SCAN", "program": "our DFT code", "energy_above_hull_meV_per_atom": 0, "magnetic_order": "none"}, "notes_on_the_results": {"notes": ["Within 1.5 eV of the Fermi level the density of states, per eV and atom and averaged over about 0.1 eV, is highest (0.77) at −0.45 eV. It stays above half of that from −1.03 to +0.13 eV. Within 1.5 eV of the Fermi level it is lowest (0.19) at the upper end of that range.", "The remaining notes are on the crystal's structure and ground state.", "Learned potentials relaxed some other structures of this formula and put them higher, and DFT didn't calculate them, so one may still be lower."]}, "run_times": {"this_property": ["Our DFT code, r²SCAN single point with density of states (5 atoms, 9×9×9 k-mesh, 17×17×17 k-mesh for the density of states): 26 s on 4 vCPUs (AMD EPYC)."]}}